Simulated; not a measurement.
{"formula": "Ba2YAlTe5", "space_group": "Cmc2_1", "property": "band gap", "method": {"name": "HSE06, without phonons or spin–orbit coupling, but for the values that name the coupling", "program": "dft", "known_error": "In our tests on 150 semiconductors to which it gave 1 to 4 eV, HSE06 missed the measured gap by 0.3 eV on average, and was up to about 1 eV too narrow in ionic ones."}, "notes": ["The change that spin–orbit coupling makes to the gap is from HSE06 made self-consistent with it.", "In our tests on 16 gaps under 4 eV, HSE06 with the coupling was 0.2 eV narrower than measured on average, and it can be 1 eV narrower in an ionic crystal.", "Coordinates of k are in the reciprocal axes of the conventional cell."], "structure": {"cell": {"a": 4.471, "b": 20.104, "c": 14.213}, "sites": [["Ba", "4a", 0, 0.1215, 0], ["Ba", "4a", 0, 0.126, 0.3597], ["Y", "4a", 0, 0.2034, 0.6604], ["Al", "4a", 0, 0.4393, 0.2617], ["Te", "4a", 0, 0.0429, 0.6563], ["Te", "4a", 0, 0.2972, 0.0162], ["Te", "4a", 0, 0.3122, 0.3151], ["Te", "4a", 0, 0.3515, 0.6787], ["Te", "4a", 0, 0.5011, 0.4199]], "relaxed_in": "r²SCAN+rVV10", "starting_structure": "a calculated one from the Alexandria database"}, "values": {"band_gap_eV": 1.71, "gap_type": "indirect", "valence_top_at": "Γ", "conduction_bottom_at": "zone-boundary point k = (0, 1, 0)", "least_direct_gap_eV": 1.75, "least_direct_gap_at": "Γ", "band_gap_with_spin_orbit_eV": 1.45, "least_direct_gap_with_spin_orbit_eV": 1.49}, "ground_state": {"method": "r²SCAN+rVV10", "program": "dft", "energy_above_hull_meV_per_atom": 0, "band_gap_eV": 1.37, "band_gap_with_spin_orbit_eV": 1.13, "magnetic_order": "none"}, "run_times": {"this_property": ["HSE06 single point with band energies (18 atoms, 24 k-points, bands at 2 k-points): 52 s on 32 vCPUs (AMD EPYC).", "HSE06 single point with band energies (18 atoms, 10 k-points, bands at 1 k-point): 50 s on 16 vCPUs (AMD EPYC).", "HSE06+SOC single point with band energies (18 atoms, 10 k-points, bands at 1 k-point): 9.4 min on 8 vCPUs (AMD EPYC).", "Together these used 1.9 vCPU-hours."]}}